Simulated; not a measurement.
{"film": "amorphous In–Zn oxide (In:Zn = 2:1)", "defect": "one H in an oxygen vacancy", "method": "Plane-wave PAW DFT in VASP 6.6.1, with the potentials In_d, Ga_d_GW, Zn, O and H, at 450 eV, in a periodic amorphous cell of about 72 metal atoms, made self-consistent at the one k-point (¼, ¼, ¼). Each run begins with a rough one in PBEsol, which in a charged cell gives a BRMIX warning, as it starts from neutral atoms. Every run is a single point at a structure that r²SCAN relaxed in our DFT code, in a cell that a learned potential had quenched. A defect's structure is a minimum from a search about one site. It needn't be the lowest there, nor its charge the stable one. The cell has one defect for about 100 O, and a uniform background cancels any charge. Its O are matched to the perfect film's by the least movement, which also names any vacant site, and a distance from the defect is from the nearest of that site and its H. r²SCAN and LAK are meta-GGAs, and HSE06 is a screened hybrid. A hyperfine coupling, as ESR or ENDOR sees it, is between the cell's one unpaired electron and a nucleus, with the atoms at rest, scalar relativity and no spin–orbit coupling. It has an isotropic (Fermi contact) part and a dipolar one, and its principal values include both. The core's polarisation is included for O, and left out for the metals. The nuclear g-factors are 5.586 for ¹H, −0.758 for ¹⁷O, 1.231 for ¹¹⁵In, 1.344 for ⁶⁹Ga and 0.350 for ⁶⁷Zn, from PySCF's table. An atom's spin is that within its own sphere, so the atoms' spins add up to less than one, and H's small sphere holds only about 37% of a neutral H atom's. The spread is the share of the atoms over which the spin lies, by the participation ratio of their spins' sizes. The pattern's standard deviation is that in field of all the ESR lines together, resolved splittings included, from the couplings of all the cell's In, Ga and H, taken as those isotopes, over all directions, at a g of 2 and in a much greater field. It isn't one line's width, and where one nucleus gives most of it, ESR may see separate lines. In, Ga and Zn count as bonded to O within 2.65, 2.35 and 2.5 Å, and to H within 2.45, 2.2 and 2.25, and H to O within 1.3.", "film's_making": "The film is modelled by 8 cubic, periodic and stoichiometric cells of 168 atoms, with no surface and no hydrogen of their own. A learned potential cooled each from a melt, at 30 K/ps from 1,900 to 700 K, at no pressure. Most compositions were cooled more slowly, but those like this one then tend to crystallise. r²SCAN relaxed the cells to zero pressure, though a cube keeps a shear stress of about 1 GPa, and aged them: it put a vacancy (neutral, and +2) or a proton at each O, or a hydride beside each metal atom, relaxed, undid that and relaxed again, and kept any form that was over 0.04 eV lower with no O–O or metal–metal bond. A wider search can still find lower ones. A sputtered or ALD film isn't made so, and its structure may differ.", "known_errors": "Such a form is almost never the stable one, and many sites have none. Of about 2,100, 99% lay over the mean of the two neighbouring charges in HSE06, and a neutral H atom by 1.7 to 3.2 eV. In eight small radicals in r²SCAN, each element's largest principal values were on average within 3% of those of PySCF with all electrons. In another, whose spin lies in a p orbital of O, r²SCAN's isotropic part there was 50% too large, and HSE06's 4%. At a Zn with spin in its d shell, the core's term that is left out can exceed the isotropic coupling. In six defects' cells in r²SCAN, four k-points moved the largest isotropic coupling by at most 3%, though in three the gap closed, so a larger cell, which wasn't tried, might not hold the electron so. LAK's and HSE06's values are at r²SCAN's structure, and would differ at their own. No second code has repeated a film.", "lab_check": "Against the largest principal values at ten nuclei, of interstitial Zn in ZnSe, H in CaF₂, muonium in MgO and the radicals ZnH, GaO and InO, HSE06's median miss was 5%, with eight within 30%, which passes our bars of 15% and three quarters. r²SCAN's was 5%, and LAK's 6%. But the only Ga and In among them, in GaO and InO, were 46 and 68% too small in HSE06, 30 and 44% in r²SCAN, and 10 and 12% in LAK. We found no measured coupling of a vacancy, or in a film.", "series": "Hyperfine couplings: single H atoms in oxygen vacancies in amorphous In–Zn oxide (In:Zn = 2:1)", "cell": {"name": "cell 7, site 121", "atoms_with_no_defect": "In48 Zn24 O96", "side_Å": 13.01, "film's_density_g/cm³": 6.48}, "charge": "0", "hydrogen_is": "H on metal", "metals_about_the_vacant_site_in_the_perfect_film": "In2Zn", "atoms_within_4_Å_of_the_defect_or_described_below,_by_their_numbers_in_this_cell,_xyz_in_Å": "the vacant site: -0.92 1.30 -0.71; H 167: 0.00 0.00 0.00; Zn 56: -0.20 -1.62 -0.47; Zn 54: 1.40 -0.08 1.17; In 34: 0.90 2.04 -0.65; In 33: -2.77 2.16 -0.66; O 113: 2.48 0.54 -0.50; O 152: 0.98 2.02 1.61; O 123: 0.73 2.32 -2.69; O 155: 0.60 -1.47 2.33; O 94: -2.12 2.95 1.27; O 109: -2.11 -1.30 -1.41; O 149: 0.54 -1.87 -2.42; O 127: 1.64 -2.66 -0.13; O 142: -1.22 -3.10 0.50; O 114: 0.98 4.12 -0.40; O 85: -2.19 0.83 -3.91; O 138: -4.18 1.42 -2.06; In 24: 2.91 -1.54 -1.30; O 151: -4.22 1.35 0.73; In 25: -0.72 2.34 -4.22; Zn 68: -0.44 -0.42 3.69; O 117: 3.02 -0.02 2.34; In 4: -0.72 2.77 2.82; In 19: -3.62 -0.60 -2.73; O 166: -3.56 4.19 -0.65; O 143: -1.70 0.94 3.40; Zn 55: -3.31 0.47 2.28; In 38: -5.70 0.78 -0.70", "about_this_form": ["A wider search in r²SCAN has since found a lower form at this site and charge.", "In r²SCAN this form's highest filled level lies over the conduction edge or within 0.3 eV of it, so in a larger cell the band may take its electrons."], "electrons": "one more than O²⁻, OH⁻, H⁻ and H₂ need", "spin's_spread": {"r²SCAN": 0.036, "LAK": 0.033, "HSE06": 0.029}, "atom_with_the_most_spin_in_its_sphere": {"r²SCAN": "In 33", "LAK": "In 33", "HSE06": "In 33"}, "nuclei,_which_are_any_H_and_the_atoms_with_the_most_spin_or_contact_density": [{"nucleus": "¹H of atom 167", "neighbours_(and_how_many_O_each_metal_has)": "Zn at 1.70 Å (4 O), Zn at 1.82 Å (4 O), In at 2.33 Å (4 O); nearest O at 2.59 and 2.76 Å", "spin_in_s,_p_and_d": {"r²SCAN": "0.012 0.001 0.000", "LAK": "0.012 0.000 0.000", "HSE06": "0.010 0.001 0.000"}, "isotropic_coupling_MHz": {"r²SCAN": 48.7, "LAK": 48.4, "HSE06": 38.2}, "principal_values_MHz": {"r²SCAN": [46.0, 46.9, 53.3], "LAK": [45.6, 46.6, 53.1], "HSE06": [35.2, 36.0, 43.5]}}, {"nucleus": "¹¹⁵In of atom 33", "neighbours": "O at 2.13, 2.17, 2.18 and 2.18 Å; nearest metal Zn at 3.11 Å", "from_the_defect_Å": 2.03, "in_the_perfect_film": "O at 2.05, 2.11, 2.14, 2.15 and 2.23 Å; nearest metal Zn at 3.13 Å", "moved_from_there_Å": 0.16, "spin_in_s,_p_and_d": {"r²SCAN": "0.143 0.089 0.002", "LAK": "0.155 0.096 -0.001", "HSE06": "0.165 0.088 0.005"}, "isotropic_coupling_MHz": {"r²SCAN": 4454, "LAK": 4617, "HSE06": 4685}, "principal_values_MHz": {"r²SCAN": [4366, 4369, 4628], "LAK": [4520, 4527, 4804], "HSE06": [4590, 4596, 4868]}}, {"nucleus": "¹⁷O of atom 94", "neighbours_(and_how_many_O_each_metal_has)": "In at 2.10 Å (6 O), In at 2.10 Å (6 O), Zn at 2.14 Å (5 O), In at 2.18 Å (4 O)", "from_the_defect_Å": 2.84, "in_the_perfect_film": "Zn at 2.04 Å (5 O), In at 2.10 Å (6 O), In at 2.11 Å (6 O), In at 2.23 Å (5 O)", "moved_from_there_Å": 0.17, "spin_in_s,_p_and_d": {"r²SCAN": "0.008 0.067 0.000", "LAK": "0.008 0.073 0.000", "HSE06": "0.009 0.066 0.000"}, "isotropic_coupling_MHz": {"r²SCAN": -74, "LAK": -77, "HSE06": -77}, "principal_values_MHz": {"r²SCAN": [-61, -61, -99], "LAK": [-64, -64, -103], "HSE06": [-64, -64, -103]}}, {"nucleus": "¹⁷O of atom 138", "neighbours_(and_how_many_O_each_metal_has)": "In at 2.13 Å (4 O), In at 2.14 Å (5 O), In at 2.20 Å (6 O), In at 2.23 Å (6 O)", "from_the_defect_Å": 3.53, "in_the_perfect_film": "In at 2.15 Å (5 O), In at 2.18 Å (5 O), In at 2.19 Å (6 O), In at 2.22 Å (5 O)", "moved_from_there_Å": 0.04, "spin_in_s,_p_and_d": {"r²SCAN": "0.005 0.051 0.000", "LAK": "0.005 0.055 0.000", "HSE06": "0.005 0.052 0.000"}, "isotropic_coupling_MHz": {"r²SCAN": -43.7, "LAK": -45.6, "HSE06": -45.1}, "principal_values_MHz": {"r²SCAN": [-33.5, -33.7, -63.8], "LAK": [-35.5, -35.9, -65.4], "HSE06": [-34.7, -34.9, -65.6]}}, {"nucleus": "¹¹⁵In of atom 34", "neighbours": "O at 2.07, 2.09, 2.18 and 2.26 Å; H at 2.33 Å; nearest metal Zn at 2.84 Å", "from_the_defect_Å": 1.97, "in_the_perfect_film": "O at 2.08, 2.08, 2.17, 2.18 and 2.29 Å; nearest metal In at 3.17 Å", "moved_from_there_Å": 0.21, "spin_in_s,_p_and_d": {"r²SCAN": "0.012 0.011 0.004", "LAK": "0.010 0.010 0.005", "HSE06": "0.013 0.012 0.005"}, "isotropic_coupling_MHz": {"r²SCAN": 352, "LAK": 278, "HSE06": 370}, "principal_values_MHz": {"r²SCAN": [337, 338, 382], "LAK": [262, 263, 310], "HSE06": [352, 354, 403]}}, {"nucleus": "⁶⁷Zn of atom 56", "neighbours": "O at 2.04, 2.10, 2.14 and 2.16 Å; H at 1.70 Å; nearest metal Zn at 2.76 Å", "from_the_defect_Å": 1.7, "in_the_perfect_film": "O at 1.90, 1.94, 1.97 and 2.09 Å; nearest metal Zn at 2.86 Å", "moved_from_there_Å": 2.12, "spin_in_s,_p_and_d": {"r²SCAN": "0.004 0.006 0.002", "LAK": "0.004 0.006 0.002", "HSE06": "0.004 0.005 0.002"}, "isotropic_coupling_MHz": {"r²SCAN": 18.1, "LAK": 18.4, "HSE06": 16.8}, "principal_values_MHz": {"r²SCAN": [16.6, 17.0, 20.6], "LAK": [16.9, 17.3, 20.9], "HSE06": [15.6, 15.9, 19.0]}}, {"nucleus": "¹¹⁵In of atom 38", "neighbours": "O at 2.12, 2.14, 2.14, 2.14 and 2.18 Å; nearest metal Zn at 3.18 Å", "from_the_defect_Å": 4.81, "in_the_perfect_film": "O at 2.12, 2.14, 2.14, 2.18 and 2.18 Å; nearest metal In at 3.21 Å", "moved_from_there_Å": 0.07, "spin_in_s,_p_and_d": {"r²SCAN": "0.002 0.000 0.001", "LAK": "0.002 0.000 0.000", "HSE06": "0.002 0.000 0.000"}, "isotropic_coupling_MHz": {"r²SCAN": 67.1, "LAK": 52.0, "HSE06": 62.0}, "principal_values_MHz": {"r²SCAN": [66.4, 66.7, 68.2], "LAK": [51.4, 51.7, 53.0], "HSE06": [61.2, 61.6, 63.3]}}], "ESR_pattern's_standard_deviation_mT": {"whole": {"r²SCAN": 458.9, "LAK": 474.9, "HSE06": 482.5}, "without_the_nucleus_that_adds_most": {"r²SCAN": 39.2, "LAK": 30.7, "HSE06": 40.2}}, "run_times": ["r²SCAN single point with spin, and hyperfine couplings, in VASP (168 atoms): 2,417 s on 16 vCPUs (AMD EPYC).", "LAK single point with spin, and hyperfine couplings, in VASP (168 atoms): 1,835 s on 16 vCPUs (AMD EPYC).", "HSE06 single point with spin, and hyperfine couplings, in VASP (168 atoms): 2,798 s on 32 vCPUs (AMD EPYC)."]}